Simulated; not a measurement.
{"formula": "Tm2Ti2O7", "space_group": "Fd-3m", "property": "point defect", "of": {"defect": "interstitial Tm"}, "method": {"name": "r²SCAN supercell at one k-point, searched from several starting structures in PBEsol, corrected for its size, and set against HSE06's band edges, with the 4f electrons of Tm held in the core, as many as Tm³⁺ has", "program": "VASP 6.6.1, with our DFT code for the band edges and the permittivity, and pydefect 0.10.1 for the correction", "known_error": "This sort of defect wasn't checked systematically, but donors' levels deeper than 0.1 eV were 0.4 eV from measured ones on average, and anion vacancies' 0.6 eV; any level at which the 4f shell of Tm gains or loses an electron is missing, and so is any charge that needs one; formation energies were 0.5 eV off for Schottky and Frenkel pairs, nearly all in halides, and a like calculation of neutral oxygen vacancies was 0.8 eV off."}, "notes": ["Aligned by the mean electrostatic potential, HSE06's valence-band top lies 0.69 eV below r²SCAN's, and its conduction-band bottom 0.55 eV above r²SCAN's, whose gap is 3.17 eV with the supercell's settings. The 4f electrons of Tm are held in the core, so any band edge, level or trapping that they would bring is left out. Unless it is said below, a deep level stays put while those edges move, so its depth changes by that edge's shift.", "Only its likeliest places were calculated, so a lower one may have been missed. Only the nearest neighbours are listed, so longer bonds may be left out. In such a compound of Ti, HSE06's gap may be too wide as well as too narrow, and the levels' depths err with it. The edges' error also passes into the formation energies of charged states, and of those with a shallow or localised carrier.", "The remaining notes are on the crystal's structure and ground state.", "A real form can lie above another if it is made at high pressure or temperature. DFT can also misrank two forms, as r²SCAN puts rutile above anatase, and hcp Co above bcc.", "Tm is calculated as trivalent, with its 4f electrons held in the core, so their moment and levels are left out. Its PAW file is pslibrary's, regenerated with an added f projector that was set by agreement with VASP.", "Tm's empty 4f level may really lie below the conduction band, and narrow the gap.", "The gap in r²SCAN is usually too narrow, unless a real 4f level lies inside it."], "caution": "Some of these results are doubtful; see the notes after them.", "values": {"host_band_gap_eV": 4.41, "stable_charges": [3, 1], "further_charges_may_be_stable": true, "transition_levels": [{"charges": "+3/+1", "above_valence_band_eV": 3.6, "below_conduction_band_eV": 0.81}], "formation_energy_with_fermi_level_at_valence_band_top_eV": {"+3": -4.92, "+1": 2.29}, "formation_energy_with_fermi_level_in_mid_gap_eV": 1.69, "growth_for_these_energies": {"favours_the_defect": "most", "chemical_potentials_from_elements_at_0_K_eV": {"Tm": -5.1}, "in_equilibrium_with": ["solid Tm₂TiO₅ from the Materials Project", "solid Tm₃Ti₄O₁₂ (structure by analogy)"]}, "opposite_growth": {"chemical_potentials_from_elements_at_0_K_eV": {"Tm": -8.64}, "in_equilibrium_with": ["O₂ gas at 1000 K and 1 bar", "solid Tm₂Ti₄O₁₁ (structure by analogy)"], "adds_to_formation_energy_eV": 3.54}}, "structure": {"origin_choice": 2, "cell": {"a": 9.996}, "sites": [["Tm", "16c", 0, 0, 0], ["Ti", "16d", 0.5, 0.5, 0.5], ["O", "8a", 0.125, 0.125, 0.125], ["O", "48f", 0.4176, 0.125, 0.125]], "relaxed_in": "r²SCAN", "starting_structure": "a calculated one from the Materials Project"}, "ground_state": {"method": "r²SCAN", "program": "our DFT code", "energy_above_hull_meV_per_atom": 16, "magnetic_order_without_4f_moments": "none"}, "notes_on_the_results": {"notes": ["Charges from +3 to +1 were calculated, in a supercell of 88 atoms whose images lie 10.0 Å apart. There, at one mean-value k-point, away from Γ, VASP relaxed nine defect structures with PBEsol, and then, with r²SCAN, the best at each charge that the defect held. A relaxation stops, often at its first step in the second functional, once it is predicted to gain under 4 meV more in the first or 8 meV in the second, and that gain is counted. One that runs out of steps may have up to 50 meV left. The size correction (after Kumagai and Oba) uses a static permittivity of over 200.", "The level (+3/+1) takes more than one electron at once (negative U), and there the charge +2 lies 0.18 eV higher with its electron self-trapped (and its self-interaction taken out). It isn't known whether the defect can turn negative.", "At a charge of +3, it has 7 O at 2.13 to 2.25 Å. At a charge of +1, it has 7 O at 2.13 to 2.26 Å.", "From its element at 0 K, whatever else that would form, it costs 5.10 eV less.", "The following capture's numbers are only for information, and aren't settled, since one of its two states is never stable. At a charge of +2 the defect can capture a hole from the valence-band top, which frees 3.78 eV. The atoms then move, by 3.4 amu^½ Å in mass-weighted distance, and give 0.73 eV to phonons, so the emission peaks at 3.05 eV. Of that relaxation, 0.23 eV is the correction for the cell's size, mostly for the ions' polarisation beyond it. The motion and its forces are only those within the cell. By the forces that set off that motion, the phonons' mean energy is 73 meV, and so the Huang–Rhys factor is 9.9. That makes the band 0.54 eV wide at half its height in the cold, and 0.58 eV at 300 K. The two states' parabolas cross 3.2 eV up, which is the classical barrier to capture without light. Any error in HSE06's gap passes into these energies. This capture is at the level (+3/+2), 3.78 eV above the valence-band top and 0.63 eV below the conduction-band bottom. That isn't among the levels above, since the state at a charge of +2 misses being stable by 0.18 eV where it comes nearest. In that state the electron traps itself. 70% of its orbital is on one Ti, with 7% on another Ti nearby. The first Ti's 6 bonds to O, of 1.93 to 2.07 Å, lengthen by between 0.00 and 0.10 Å.", "These further numbers aren't settled. With a calculated band mass of 1.1 free-electron masses, a hydrogen-like model would bind the electron at a charge of 0 by under 0.01 eV.", "No charge more negative than +1 was calculated. The defect may rearrange again to take more carriers, so which of those are stable isn't known.", "These numbers aren't settled, and are only for information. With the Fermi level at the valence-band top, the formation energy came out at 6.70 eV or less at a charge of 0. A bound isn't a run's energy, but that of the next charge with a weakly bound carrier added.", "With the Fermi level at the valence-band top, the formation energy is −1.14 eV at a charge of +2. By these runs that charge is never stable.", "O₂ is taken as no richer than at 1000 K and 1 bar, and all else is at 0 K. With the Fermi level less than 1.64 eV above the valence-band top its energy is below zero, so it would form until it had pushed the Fermi level back.", "The remaining notes are on the crystal's structure and ground state.", "The crystal lies 16 meV per atom above another structure of this formula, one from the Materials Project in space group P2_1."]}, "run_times": {"this_property": ["Our DFT code, r²SCAN single point (22 atoms, 4×4×4 k-mesh): 8 s on 4 vCPUs (AMD EPYC).", "Our DFT code, HSE06 single point with band energies (22 atoms, 3×3×3 k-mesh, bands at 1 k-point): 32 s on 16 vCPUs (AMD EPYC).", "Our DFT code, r²SCAN single point with band energies (22 atoms, 4×4×4 k-mesh, bands at 4 k-points): 5 s on 4 vCPUs (AMD EPYC).", "Our DFT code, r²SCAN DFPT Γ-point phonons, permittivity and Born charges with their ground state (22 atoms, 4×4×4 k-mesh, 6×6×6 k-mesh for the field's response in a reduced basis): 6.0 min on 16 vCPUs (AMD EPYC).", "pydefect, finite-size charge corrections, 16 runs: 2 to 7 s each on 4 vCPUs, summing to 49 s.", "Its runs, timed or not, include those on the perfect crystal, and any on an element, but not those behind its hull of competing phases."]}}